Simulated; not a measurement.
{"formula": "Ta2W", "space_group": "Cmcm", "property": "optical response and colour of a metal", "method": {"name": "r²SCAN", "program": "dft", "known_error": "In our tests on 21 metals, its reflectance near 633 nm missed the measured one by 4 percentage points in the median, but by 19 to 28 in copper, TiN and AuAl₂, and in an earlier test by 38 in VN."}, "notes": ["The spectrum is that of independent particles, without local fields or spin–orbit coupling. The free electrons' damping isn't calculated, but taken as 0.1 eV. The transitions between bands are smeared by 0.1 eV, and their lifetimes, which would smooth peaks and dips, are left out.", "A reflectance is a flat surface's at normal incidence, and the colour is that of its mirror reflection in daylight. They and ε are means over polarisations. The film is free-standing and has that mean ε, and the sunlight is AM1.5G. The sphere is far smaller than the wavelength, and a value for a range is a mean over photon energy.", "The lowest plasmon is taken as the first energy at which ε₁ rises through zero with an ε₂ under 2, or under 5 if that zero is sharp. The strongest peak of energy loss can lie far higher. Over 8 eV ε₁ often grazes zero, so the plasmon can be many eV wide, and another zero could have counted. Its energy hasn't been tested against measurement."], "structure": {"cell": {"a": 3.252, "b": 13.705, "c": 4.637}, "sites": [["Ta", "4c", 0, 0.0803, 0.25], ["Ta", "4c", 0, 0.7555, 0.25], ["W", "4c", 0, 0.416, 0.25]], "relaxed_in": "r²SCAN", "starting_structure": "a calculated one from the Alexandria database"}, "values": {"unscreened_plasma_energy_of_free_electrons_eV": 6.69, "least_unscreened_plasma_energy_over_polarisations_eV": 5.81, "polarisation_of_plasmon_and_onset": "along a", "lowest_plasmon_eV": 23.45, "interband_onset_eV": null, "reflectance_percent": {"450 nm": 49, "550 nm": 51, "633 nm": 53, "650 nm": 54}, "permittivity_at_633_nm": {"ε1": -0.87, "ε2": 19}, "interband_ε2": {"0.5 eV": 76, "0.75 eV": 54, "1 eV": 30, "1.25 eV": 19, "1.5 eV": 16, "2 eV": 18, "3 eV": 17, "5 eV": 17}, "plasmonic_quality_−ε1/ε2_at_633_nm": 0.05, "colour_CIELAB": {"L*": 77, "a*": 1, "b*": 3, "C*": 3}, "sunlight_absorbed_by_an_opaque_piece_percent": 36, "daylight_through_a_10_nm_film_percent": 25, "width_of_hyperbolic_range_eV": 0.0, "absorption_of_a_small_sphere_in_water_um2_per_um3": {"400 to 700 nm": 14, "700 to 1350 nm": 5.4}, "mean_interband_ε2_from_800_to_2500_nm": 35}, "ground_state": {"method": "r²SCAN", "program": "dft", "energy_above_hull_meV_per_atom": 0, "magnetic_order": "none"}, "notes_on_the_results": {"notes": ["The free electrons' plasma energy is 6.69 eV (7.6 along a, 5.8 along b and 6.5 along c). The plasmon is given for light polarised along a, where the crystal conducts best. That polarisation's ε₁ first rises through zero at 2.13 eV, but with an ε₂ of 19 that is too damped to count as a plasmon. The lowest zero that is sharp, or has little loss, is the plasmon at 23.45 eV.", "Up to 8 eV, the mean ε₂ of the transitions between bands has a local peak of 19 at 5.6 eV. For light polarised along a, the ε₂ of the transitions between bands is already over 1 at 0.3 eV, the lowest energy that is looked at, so no onset is given. A clear window, in which it stays under 1 just above the plasmon, is looked for only where the plasmon lies under 5 eV.", "At 633 nm, by axis, ε is −0.61 + 20i along a, −2.2 + 20i along b and 0.21 + 17i along c. Depending on the polarisation, it reflects 54% along a, 56% along b and 50% along c, a contrast of 5 points by the unrounded values.", "The absorption of a small sphere of it in water has no strong, clear peak between 0.5 and 5 eV. The sphere's plasmon needs ε₁ near −3.5 and a small ε₂.", "From 1.94 eV to 2.19 eV, ε₁ is negative for one polarisation and positive for another, and that is the widest of several such stretches. But to count as hyperbolic it has to be larger in size than ε₂ in both, and no such range is 0.05 eV wide. Within that stretch it comes nearest at 2.06 eV, where ε is −0.29 + 19i along a, −1.2 + 19i along b and 1.1 + 17i along c."]}, "run_times": {"this_property": ["r²SCAN single point with independent-particle optics (6 atoms, 560 k-points, 280-point k-mesh for the optics, 104 bands, k·p interpolation between the k-points): 74 s on 4 vCPUs (AMD EPYC)."]}}